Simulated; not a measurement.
{"formula": "Ba2RhGe", "space_group": "R3m", "property": "one free layer's structure and bands, and the energy to peel it off the crystal", "method": {"name": "r²SCAN+rVV10", "program": "dft", "known_error": "Layers with moments or a Hubbard U are all but untested against measurement, and in our tests of r²SCAN+rVV10 on others its exfoliation energies lay within the wide scatter of measurements for three crystals and 35% under the one measurement for a fourth, and of gapless layers only graphene has been compared, whose work function it put 0.3 eV too low."}, "notes": ["Those differ slightly, which adds to the error of any difference between the runs, and can by itself fail a check.", "Energies are for each Å² that the layer has in the crystal.", "The layer's values leave out spin–orbit coupling.", "The free layer keeps the order of spins that it has within the crystal, though the crystal as a whole is antiferromagnetic, and no other was tried.", "r²SCAN can give a metal moments that the real one lacks, so the layer's may be false, and so may the bands that it has with them.", "The crystal's spins or orbitals distort it. The bulk structure given here averages that out, but the layer keeps it, and its strain and contacts are counted from the distorted crystal.", "The layer was relaxed with about 14 Å of vacuum between its images, keeping its symmetry, and wasn't tested for distortions or unstable vibrations. Its cell is converged to about 0.3% by its stress, with any steps made between relaxations in fixed cells.", "The space group and the ground state are the bulk crystal's, as are the sizes of the errors in the later notes, though their warnings about the method hold for the layer too.", "The remaining notes are on the crystal's structure and ground state.", "r²SCAN+rVV10 can give a metal moments that are too large, or that the real one lacks, and can choose the wrong order."], "caution": "Some of these results are doubtful; see the notes after them.", "values": {"exfoliation_energy_meV_per_Å2": 34.9, "exfoliation_energy_meV_per_atom": 144, "layer_band_gap_eV": 0.0, "layer_states_at_fermi_level_per_eV_per_atom": 0.81, "layer_work_function_eV": 2.63, "layer_magnetic_order": "ferromagnetic", "layer_net_moment_μB_per_formula_unit": 0.6, "layer_thickness_between_outermost_nuclei_Å": 4.07, "layer_strain_when_freed_percent": {"least": 1.4, "greatest": 2.2}, "layer_spacing_in_the_crystal_Å": 8.74, "shortest_contact_between_layers_Å": 5.04}, "structure": {"free_layer": {"layer_group_in_its_standard_setting": "p-6m2", "cell": {"a": 4.447, "b": 4.447, "gamma": 120.0}, "columns": ["element", "x", "y", "height_Å", "moment_within_its_sphere_μB"], "atoms": [["Ba", 0.6667, 0.3333, -2.034, -0.02], ["Ba", 0.6667, 0.3333, 2.034, -0.02], ["Rh", 0.0, 0.0, 0.0, -0.23], ["Ge", 0.3333, 0.6667, 0.0, -0.06]], "relaxed_in": "r²SCAN+rVV10"}, "bulk_crystal": {"cell": {"a": 4.369, "c": 26.231}, "sites": [["Ba", "3a", 0, 0, 0], ["Ba", "3a", 0, 0, 0.1648], ["Rh", "3a", 0, 0, 0.4159], ["Ge", "3a", 0, 0, 0.7491]], "relaxed_in": "r²SCAN+rVV10", "starting_structure": "a calculated one from the Alexandria database"}}, "ground_state": {"method": "r²SCAN+rVV10", "program": "dft", "energy_above_hull_meV_per_atom": 51, "magnetic_order": "antiferromagnetic"}, "notes_on_the_results": {"notes": ["The shortest contact between the crystal's layers is Ba–Ba, which may be partly a chemical bond, unlike those in the van der Waals crystals of our tests.", "The remaining notes are on the crystal's structure and ground state.", "In its magnetic order, a distortion strains the crystal by up to 1.5% and shifts atoms by up to 0.05 Å, which is averaged out in the structure that is given."]}, "run_times": {"this_property": ["r²SCAN+rVV10 single point, 3 runs (8 atoms, 832 k-points, spin-polarised): 90 s to 2.6 min each on 16 vCPUs (AMD EPYC), summing to 5.9 min.", "r²SCAN+rVV10 single point (8 atoms, 104 k-points, spin-polarised, cell with vacuum): 9.4 min on 16 vCPUs (AMD EPYC).", "r²SCAN+rVV10 single point (4 atoms, 169 k-points, spin-polarised, cell with vacuum): 76 s on 4 vCPUs (AMD EPYC).", "r²SCAN+rVV10 relaxation in a fixed cell, 5 runs (8 atoms, 104 k-points, spin-polarised, cell with vacuum): from 3.0 min (3 steps) to 8.8 min (4 steps) on 16 vCPUs (AMD EPYC), summing to 24 min.", "r²SCAN+rVV10 single point with band energies (4 atoms, 169 k-points, bands at 90 k-points, spin-polarised, cell with vacuum): 43 s on 16 vCPUs (AMD EPYC).", "Together these used 11 vCPU-hours."]}}